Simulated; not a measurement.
{"material": "amorphous SiO₂/largely crystalline HfO₂ with an oxide layer of 75% Sn and 25% Mo", "family": "dipole layers between amorphous silica and largely crystalline hafnia", "design": {"dopant": "Sn", "codopant": "Mo", "share": 25}, "added_cations_1e14_per_cm2": {"Mo": 1.81, "Sn": 5.44}, "method": "Learned potentials made this structure. NEP89 quenched the two films, and PET-MAD relaxed them, and then, with every mass set to 25 u, melted the middle of the stack at 5000 K, held it at 3200 K for 4.5 ps, cooled it to 1400 K in 9 ps and then to 100 K, and relaxed it. r²SCAN at 500 eV (PAW, Γ point, dipole correction) then relaxed it for up to 12 steps, towards 0.12 eV/Å. Atoms tagged 0 stayed where the potentials put them, and those tagged 2 moved as one body. The undoped stacks' and crystalline oxides' values were calculated beforehand in the DFT code, with the same PAW files. A threshold shift is the vacuum step of a blank, which is the same stack with a layer of HfO₂, less this stack's.", "check_against_measurements": "This method missed its check: for six elements, differences between mean shifts were 0.32 V off, where 0.25 was allowed and predicting no change gives 0.44. That supports a large change's direction, and not its size. The other quantities are unchecked. No measured shift was compared for Mo. No measured shift was compared for Sn.", "limits": "There is no silicon channel, gate metal or fixed charge, and the layer was put at the interface by hand. The potentials have no explicit long-range electrostatics. PET-MAD's energies favour large dipoles more than r²SCAN's do, so it probably exaggerates differences between layers. The slab's free faces can set its gap. The melt's height is fixed by an assumed volume for each oxide, which the added thickness mostly repeats.", "note": "This is one small glass. Its step scatters from glass to glass by 0.6 to 1.2 V, depending on the layer, so only the mean of many is a prediction. A state's shares are as the DFT code divides it among the atoms, and another division would give other shares.", "zero_of_the_shifts": "The blank only adds HfO₂ to HfO₂, which should shift nothing, yet its vacuum step lies 0.26 ± 0.05 V from that of the stack with no layer, for an unknown cause. So the zero of these shifts is unsure by about that much, and those from the blank were mostly more negative than the measured ones. This layer's mean shift is negative from the blank and positive from the stack with no layer, so the calculation doesn't show which way it moves a threshold.", "threshold_shift_of_all_cells_V": {"mean": -0.128, "standard_error": 0.074, "cells": 120, "mean_from_the_stack_with_no_layer": 0.146}, "r2SCAN": {"vacuum_step_hafnia_less_silica_eV": -0.671, "slab_gap_eV": 1.714, "highest_filled_state_shares": {"O": 0.94, "Si": 0.0, "Hf": 0.06, "Mo": 0.0, "Sn": 0.0}, "lowest_empty_state_shares": {"O": 0.4, "Si": 0.01, "Hf": 0.01, "Mo": 0.53, "Sn": 0.05}, "threshold_shift_V": -1.715, "largest_force_left_eV_per_angstrom": 0.055, "dopants": {"Mo": {"effective_coordination_number": 4.45, "oxygen_bond_angstrom": 1.828, "share_of_its_oxygens_on_Si": 0.0, "share_of_its_oxygens_on_Hf": 0.7}, "Sn": {"effective_coordination_number": 4.83, "oxygen_bond_angstrom": 2.02, "share_of_its_oxygens_on_Si": 0.41, "share_of_its_oxygens_on_Hf": 0.48}}, "Si_O_Si_bridges": 41, "oxygens_on_one_Si": 14, "O_O_bonds": 0}, "structure_from_the_learned_potentials": {"cell_angstrom": [10.5, 10.5, 30.0], "elements": "O Si Si Si O O O Si O O O Si Si O Si O Si Si Si O Si O O Si O O O Si Si O O O O O Si O O Si O O Si O O O O Si O O Si O O O O Si O Si O O O Si Si O O Si O O O O O O O O Hf O O Hf O O O O Hf O O Hf Hf O Hf O O O Hf O Hf O O O O O Hf O Hf O O O Hf O O Hf O O Hf Hf O O Hf O O O O Hf Hf O O O O Hf O Hf O O Hf O O O Hf O O O Hf O Hf O O Hf O O Mo O O Sn O O O O O O O Sn O Sn Mo O O O O O O Sn Sn Sn", "tags": "11100011111001000110111001011001110001011000001100101011000001110010000121212211121221122211111221212111221211112122221122111122221211222222112111111111111111111111111111", "positions_angstrom": [[5.522, 6.57, 15.595], [3.512, 3.338, 11.586], [6.366, 7.435, 9.451], [1.159, 3.825, 6.273], [6.919, 7.622, 6.289], [6.469, 1.469, 6.51], [10.132, 3.937, 10.158], [9.549, 2.632, 10.998], [0.757, 2.73, 15.166], [7.78, 10.364, 11.598], [5.859, 9.576, 13.261], [8.874, 3.632, 6.598], [10.361, 4.846, 8.774], [3.657, 8.47, 14.356], [3.841, 4.795, 6.077], [1.033, 4.197, 7.86], [7.846, 0.888, 7.188], [7.336, 0.888, 10.359], [4.678, 9.939, 10.214], [4.77, 3.497, 5.678], [7.21, 6.556, 12.138], [9.949, 1.204, 10.289], [3.003, 4.923, 15.116], [8.081, 8.376, 7.173], [1.217, 0.791, 8.51], [5.741, 6.06, 12.66], [1.856, 8.238, 7.691], [4.85, 9.557, 14.515], [0.429, 0.036, 9.678], [8.982, 2.022, 6.892], [10.392, 9.069, 9.142], [4.967, 2.885, 12.193], [5.433, 8.502, 10.238], [8.06, 5.136, 12.456], [2.26, 1.358, 7.407], [3.602, 4.779, 7.676], [3.718, 9.927, 8.9], [8.046, 10.465, 15.992], [2.317, 4.683, 5.484], [7.862, 2.408, 10.898], [2.427, 0.415, 11.859], [7.567, 8.204, 8.732], [1.594, 2.268, 6.258], [10.159, 4.002, 5.647], [4.715, 6.122, 5.755], [6.066, 3.047, 6.561], [7.814, 7.95, 12.708], [5.724, 0.692, 10.221], [0.318, 7.854, 8.166], [0.245, 6.421, 8.94], [9.233, 1.066, 16.5], [8.157, 9.908, 6.631], [2.724, 4.526, 12.321], [4.162, 3.597, 8.618], [4.304, 0.497, 14.999], [7.449, 9.533, 12.987], [7.372, 3.883, 6.037], [3.384, 2.216, 8.219], [7.768, 0.681, 8.773], [3.17, 9.232, 7.524], [5.41, 7.195, 6.765], [3.906, 3.957, 10.138], [7.109, 6.508, 10.517], [10.094, 3.291, 14.118], [5.585, 6.609, 8.28], [2.811, 0.039, 6.631], [3.811, 10.128, 11.56], [9.612, 7.793, 7.045], [8.996, 4.578, 7.921], [4.389, 8.449, 6.833], [5.712, 3.369, 8.133], [8.151, 10.109, 14.365], [4.351, 10.368, 24.087], [5.67, 3.967, 14.497], [5.824, 10.369, 22.702], [10.019, 0.043, 20.573], [3.059, 8.626, 24.459], [8.344, 6.868, 22.508], [6.535, 7.083, 18.612], [7.036, 5.19, 20.873], [2.066, 3.172, 16.729], [8.347, 3.368, 22.509], [6.817, 1.081, 16.32], [4.351, 3.369, 24.09], [6.935, 5.122, 22.993], [1.399, 8.469, 20.917], [0.893, 3.139, 19.973], [5.818, 6.87, 22.7], [0.252, 1.618, 24.51], [0.252, 8.62, 24.512], [5.141, 3.496, 18.48], [5.904, 9.562, 18.331], [8.14, 3.438, 20.387], [1.382, 1.469, 20.885], [1.646, 5.176, 20.749], [3.098, 10.37, 22.501], [5.499, 8.618, 24.515], [3.96, 10.216, 20.114], [9.603, 3.368, 24.09], [3.914, 7.436, 19.494], [1.685, 5.123, 22.988], [9.386, 8.514, 20.434], [5.114, 1.541, 18.639], [1.19, 7.009, 18.815], [1.688, 1.621, 22.986], [0.567, 6.872, 22.697], [0.571, 2.459, 18.031], [6.938, 1.619, 22.995], [9.183, 6.878, 18.616], [4.061, 5.892, 17.4], [4.638, 0.362, 16.992], [5.706, 6.677, 20.431], [5.823, 3.37, 22.703], [9.575, 2.027, 20.305], [1.688, 8.621, 22.985], [0.572, 10.37, 22.696], [0.25, 5.12, 24.512], [5.497, 5.12, 24.516], [3.458, 9.149, 17.478], [2.793, 5.618, 19.075], [9.601, 6.87, 24.089], [8.349, 10.363, 22.509], [6.772, 1.809, 20.912], [0.712, 10.133, 18.896], [2.58, 1.183, 16.988], [5.927, 0.113, 20.132], [3.096, 3.371, 22.505], [9.606, 10.367, 24.089], [8.31, 5.122, 24.463], [8.312, 1.621, 24.464], [10.496, 6.836, 20.45], [3.056, 5.125, 24.459], [9.807, 4.664, 20.072], [8.564, 3.125, 14.718], [6.937, 8.619, 22.993], [3.092, 6.879, 22.503], [0.571, 3.372, 22.697], [3.06, 1.622, 24.458], [4.348, 6.871, 24.088], [5.5, 1.619, 24.515], [2.596, 9.107, 19.416], [5.615, 9.143, 15.919], [8.31, 8.619, 24.466], [5.016, 7.792, 17.386], [7.33, 3.089, 18.585], [1.881, 0.213, 13.351], [10.23, 5.954, 17.393], [2.601, 1.998, 11.503], [6.264, 4.319, 16.891], [1.786, 5.588, 13.647], [9.201, 4.556, 17.01], [1.268, 7.431, 13.365], [8.15, 10.48, 19.547], [6.49, 8.607, 20.812], [4.116, 3.294, 16.686], [0.027, 4.846, 13.92], [0.725, 9.521, 15.896], [7.947, 8.627, 18.814], [10.004, 2.668, 12.563], [6.371, 4.131, 12.642], [4.836, 4.961, 15.709], [2.798, 3.539, 18.863], [10.335, 6.88, 16.004], [4.687, 4.979, 19.828], [1.385, 10.159, 10.894], [8.278, 9.141, 16.883], [1.367, 5.013, 17.453], [0.624, 0.569, 17.12], [7.92, 2.907, 16.623], [1.782, 9.047, 14.359]]}, "structure_after_r2SCAN": {"cell_angstrom": [10.5, 10.5, 30.0], "elements": "O Si Si Si O O O Si O O O Si Si O Si O Si Si Si O Si O O Si O O O Si Si O O O O O Si O O Si O O Si O O O O Si O O Si O O O O Si O Si O O O Si Si O O Si O O O O O O O O Hf O O Hf O O O O Hf O O Hf Hf O Hf O O O Hf O Hf O O O O O Hf O Hf O O O Hf O O Hf O O Hf Hf O O Hf O O O O Hf Hf O O O O Hf O Hf O O Hf O O O Hf O O O Hf O Hf O O Hf O O Mo O O Sn O O O O O O O Sn O Sn Mo O O O O O O Sn Sn Sn", "tags": "11100011111001000110111001011001110001011000001100101011000001110010000121212211121221122211111221212111221211112122221122111122221211222222112111111111111111111111111111", "positions_angstrom": [[5.582, 6.213, 15.32], [3.606, 3.237, 11.558], [6.396, 7.38, 9.445], [1.159, 3.825, 6.273], [6.919, 7.622, 6.289], [6.469, 1.469, 6.51], [10.133, 3.899, 10.128], [9.587, 2.584, 10.956], [0.906, 2.405, 15.017], [7.923, 10.179, 11.492], [6.013, 9.284, 13.044], [8.874, 3.632, 6.598], [10.361, 4.846, 8.774], [3.789, 8.188, 14.086], [3.841, 4.795, 6.077], [1.033, 4.197, 7.86], [7.846, 0.888, 7.188], [7.384, 0.76, 10.365], [4.69, 9.844, 10.217], [4.77, 3.497, 5.678], [7.381, 6.288, 12.002], [9.888, 1.175, 10.187], [3.154, 4.481, 15.023], [8.081, 8.376, 7.173], [1.217, 0.791, 8.51], [5.954, 5.717, 12.539], [1.856, 8.238, 7.691], [5.003, 9.242, 14.294], [0.426, 0.027, 9.662], [8.982, 2.022, 6.892], [10.392, 9.069, 9.142], [5.079, 2.719, 12.016], [5.431, 8.402, 10.241], [8.278, 4.887, 12.218], [2.26, 1.358, 7.407], [3.602, 4.779, 7.676], [3.718, 9.927, 8.9], [8.2, 10.137, 15.837], [2.317, 4.683, 5.484], [7.861, 2.316, 10.99], [2.45, 0.344, 11.866], [7.567, 8.204, 8.732], [1.594, 2.268, 6.258], [10.159, 4.002, 5.647], [4.715, 6.122, 5.755], [6.066, 3.047, 6.561], [7.998, 7.689, 12.557], [5.777, 0.556, 10.265], [0.318, 7.854, 8.166], [0.245, 6.421, 8.94], [9.373, 0.749, 16.344], [8.157, 9.908, 6.631], [2.85, 4.424, 12.309], [4.162, 3.597, 8.618], [4.467, 0.177, 14.789], [7.61, 9.261, 12.838], [7.372, 3.883, 6.037], [3.384, 2.216, 8.219], [7.768, 0.681, 8.773], [3.17, 9.232, 7.524], [5.41, 7.195, 6.765], [3.909, 3.94, 10.128], [7.184, 6.373, 10.393], [10.246, 3.024, 14.032], [5.585, 6.609, 8.28], [2.811, 0.039, 6.631], [3.801, 10.014, 11.545], [9.612, 7.793, 7.045], [8.996, 4.578, 7.921], [4.389, 8.449, 6.833], [5.712, 3.369, 8.133], [8.307, 9.822, 14.208], [4.596, 9.991, 23.828], [5.922, 3.581, 14.291], [6.069, 9.992, 22.443], [10.206, -0.319, 20.367], [3.304, 8.248, 24.2], [8.589, 6.49, 22.248], [6.699, 6.708, 18.363], [7.243, 4.822, 20.609], [2.307, 2.835, 16.524], [8.592, 2.991, 22.25], [6.964, 0.743, 16.137], [4.597, 2.991, 23.83], [7.181, 4.744, 22.734], [1.622, 8.088, 20.667], [1.119, 2.772, 19.771], [6.064, 6.492, 22.44], [0.498, 1.241, 24.251], [0.497, 8.242, 24.253], [5.298, 3.146, 18.283], [6.067, 9.193, 18.088], [8.364, 3.074, 20.144], [1.613, 1.09, 20.628], [1.862, 4.798, 20.518], [3.343, 9.992, 22.242], [5.744, 8.24, 24.256], [4.158, 9.829, 19.846], [9.849, 2.991, 23.831], [4.092, 7.073, 19.223], [1.93, 4.746, 22.729], [9.598, 8.169, 20.225], [5.292, 1.188, 18.442], [1.33, 6.629, 18.596], [1.934, 1.243, 22.727], [0.813, 6.494, 22.438], [0.779, 2.13, 17.83], [7.184, 1.241, 22.736], [9.33, 6.51, 18.445], [4.298, 5.453, 17.217], [4.804, 0.023, 16.785], [5.888, 6.292, 20.197], [6.069, 2.992, 22.443], [9.796, 1.662, 20.059], [1.933, 8.244, 22.726], [0.818, 9.993, 22.437], [0.495, 4.743, 24.253], [5.742, 4.743, 24.256], [3.618, 8.768, 17.216], [2.973, 5.269, 18.85], [9.846, 6.492, 23.83], [8.595, 9.985, 22.25], [7.001, 1.439, 20.664], [0.878, 9.774, 18.684], [2.749, 0.821, 16.787], [6.13, -0.233, 19.879], [3.341, 2.994, 22.246], [9.851, 9.989, 23.829], [8.555, 4.744, 24.204], [8.558, 1.244, 24.205], [10.677, 6.479, 20.264], [3.301, 4.748, 24.2], [10.021, 4.308, 19.825], [8.696, 2.814, 14.551], [7.182, 8.242, 22.733], [3.337, 6.501, 22.244], [0.816, 2.994, 22.438], [3.305, 1.244, 24.199], [4.594, 6.493, 23.828], [5.745, 1.241, 24.256], [2.776, 8.756, 19.158], [5.767, 8.789, 15.679], [8.555, 8.241, 24.206], [5.187, 7.424, 17.152], [7.494, 2.718, 18.378], [1.928, 0.052, 13.35], [10.404, 5.59, 17.242], [2.658, 1.917, 11.515], [6.46, 3.992, 16.693], [1.894, 5.358, 13.692], [9.378, 4.191, 16.82], [1.37, 7.176, 13.334], [8.33, 10.11, 19.308], [6.722, 8.224, 20.543], [4.365, 2.842, 16.458], [0.142, 4.594, 13.905], [0.839, 9.213, 15.763], [8.114, 8.248, 18.619], [10.163, 2.489, 12.456], [6.632, 3.794, 12.441], [5.054, 4.557, 15.503], [3.024, 3.182, 18.616], [10.515, 6.545, 15.872], [4.849, 4.617, 19.654], [1.35, 10.174, 10.903], [8.434, 8.798, 16.695], [1.552, 4.651, 17.261], [0.777, 0.272, 16.954], [8.09, 2.564, 16.448], [1.942, 8.819, 14.247]]}, "run_times": ["melt and quench of 2 cells with the learned potential PET-MAD, 64 runs (170 atoms): 3,435 to 5,877 s each on 4 vCPUs (AMD EPYC, Intel Xeon).", "r²SCAN relaxation, 128 runs (170 atoms): 149 to 1,060 s each on 16 vCPUs (AMD EPYC, Intel Xeon).", "HSE06 single point, 3 runs (170 atoms): 478 to 799 s each on 16 vCPUs (AMD EPYC, Intel Xeon)."]}